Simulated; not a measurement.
{"material": "VNi₂Ga on α-Ga₂O₃(0001)", "family": "contacts to zinc oxide and gallium oxide", "design": {"semiconductor": "alpha-Ga2O3", "face": "(0001)", "contact": "VNi2Ga"}, "name": "VNi₂Ga on α-Ga₂O₃(0001)", "semiconductor": "alpha-Ga2O3", "semiconductor_face": "(0001)", "contact": "VNi2Ga", "contact_structure": "relaxed from COD 1522462", "contact_space_group": "Fm-3m", "spin": "none, so any magnetic order is left out", "terminating_element": null, "segregated_element": null, "method": "Periodic cells of alternating semiconductor and contact, each with two interfaces and its own orientation of the contact, which takes the strain. The learned potential PET-MAD chose each cell's endings and arrangement. Our DFT code then relaxed all but the semiconductor's middle in r²SCAN (PAW, 480 eV). A barrier joins r²SCAN's Fermi level to the bulk's HSE06 band edges through the electrostatic potential in that middle, with spin–orbit coupling in the valence edge. It and the interface energy are means of the cell's two interfaces. The interface energy is against the bulk semiconductor and the strained contact, whose strain energy is the learned potential's, at the chemical potentials given, which are in the middle of any range that is left free, and against the pure element for any added atoms. That with no reservoir has each cell at the potentials that favour it least, of those that the two crystals allow. A relaxation has settled once its forces are under 0.12 eV/Å and the next step promises under 0.03 eV, or once they are under 0.35 eV/Å and two steps have gained under 0.03 eV.", "check_against_measurements": {"summary": "This method failed its comparison with measurements on such contacts. Against published electron barriers of 28 contacts on ZnO and β-Ga₂O₃, it was 0.57 eV off (root mean square), and 0.28 eV too low on average. The difference between two contacts was 0.75 eV off, which is worse than the 0.25 eV of predicting none, as it makes barriers vary with the metal far more than measured ones do. Compounds and interface energies are unchecked. That comparison came before the search was made to favour stoichiometric faces, and a rerun of most of its cases was still worse than predicting none. The calculated gaps of ZnO and β-Ga₂O₃ are only 2.50 and 4.19 eV, against a measured 3.35 (as quoted in Allen's thesis, University of Canterbury, 2008) and 4.88 (as quoted by Mock et al., Physical Review B 96, 245205, 2017), so hole barriers are probably too low. So these values are this method's, and aren't known to be a real contact's.", "properties": {}}, "notes": ["with one cell, the barrier is that of the arrangement found, and another search could give a different one", "every interface is clean and at 0 K; the search lets the outer 3 to 4 Å of each crystal mix, which for a reactive metal can take up most or all of the contact, as that may be only 11 Å thick", "the search is short and can miss the lowest arrangement, and the barriers have no image lowering or band bending", "the k-mesh is shifted to leave out the zone's centre, so states at a band's very edge aren't sampled; a negative barrier means that the Fermi level lies in the band, and its size is rough", "VASP supplied the band edges' small steps from the k-mesh to the true extrema, and the spin–orbit shift", "in choosing the cells, any more or less O than a stoichiometric face has was priced at whichever end of the semiconductor's range of chemical potentials favours it least"], "caution": "Some of these results are doubtful; see the notes after them.", "electron_barrier_eV": 0.84, "hole_barrier_eV": 3.79, "hse06_band_gap_eV": 4.62, "interface_energy_J_per_m2": 1.23, "interface_energy_with_no_reservoir_J_per_m2": 1.33, "values_are": "means over the cells", "cells_without_a_result": 0, "barrier_standard_error_eV": 0.95, "barrier_standard_error_is": "from the difference between a cell's two interfaces", "chemical_potentials_against_the_elements_eV": {"Ga": -0.41, "O": -3.18, "V": -0.41, "Ni": -0.2}, "cells": [{"contact_face": "(111)", "contact_strains_percent": [6.3, 6.3], "area_angstrom2": 64.5, "formula": "Ga74Ni31O90V15", "electron_barrier_eV": 0.84, "hole_barrier_eV": 3.79, "interface_energy_J_per_m2": 1.23, "rough_electron_barriers_at_the_semiconductors_upper_and_lower_faces_from_the_field_in_its_middle_eV": [1.79, -0.12], "k_mesh": [4, 4, 1], "largest_force_eV_per_angstrom": 0.119, "relaxation_settled": true, "thickest_mixed_layer_angstrom": 1.3, "contact_atoms": 62, "contact_atoms_over_3.6_angstrom_from_the_semiconductors": 35, "structure_from_the_learned_potential": {"lattice_angstrom": [[0.0, 8.633, 0.0], [-7.476, -4.317, 0.0], [2.83, -2.545, 34.839]], "species": ["V", "V", "V", "V", "Ni", "Ni", "Ni", "Ni", "Ga", "Ga", "Ga", "Ga", "Ni", "Ni", "Ni", "Ni", "Ga", "V", "V", "V", "O", "O", "O", "O", "O", "O", "O", "O", "O", "Ga", "Ga", "Ga", "Ga", "Ga", "Ga", "O", "O", "O", "O", "O", "O", "O", "O", "O", "Ga", "Ga", "Ga", "Ga", "Ga", "Ga", "O", "O", "O", "O", "O", "O", "O", "O", "O", "Ga", "Ga", "Ga", "Ga", "Ga", "Ga", "O", "O", "O", "O", "O", "O", "O", "O", "O", "Ga", "Ga", "Ga", "Ga", "Ga", "Ga", "O", "O", "O", "O", "O", "O", "O", "O", "O", "Ga", "Ga", "Ga", "Ga", "Ga", "Ga", "O", "O", "O", "O", "O", "O", "O", "O", "O", "Ga", "Ga", "Ga", "Ga", "Ga", "Ga", "O", "O", "O", "O", "O", "O", "O", "O", "O", "Ga", "Ga", "Ga", "Ga", "Ga", "Ga", "O", "O", "O", "O", "O", "O", "O", "O", "O", "Ga", "Ga", "Ga", "Ga", "Ga", "Ga", "O", "O", "O", "O", "O", "O", "O", "O", "O", "Ga", "Ga", "Ga", "Ga", "Ga", "Ga", "O", "O", "O", "O", "O", "O", "O", "O", "O", "Ga", "Ga", "Ga", "Ni", "Ni", "Ni", "Ga", "Ga", "Ga", "Ga", "Ni", "Ni", "Ni", "Ni", "V", "V", "V", "V", "Ni", "Ni", "Ni", "Ni", "Ga", "Ga", "Ga", "Ga", "Ni", "Ni", "Ni", "Ni", "V", "V", "V", "V", "Ni", "Ni", "Ni", "Ni", "Ga", "Ga", "Ga", "Ga", "Ni", "Ni", "Ni", "Ni"], "cartesian_positions_angstrom": [[-3.324, 3.799, -16.027], [-5.906, -3.173, -15.731], [-2.768, -0.406, -15.628], [-6.86, 1.053, -15.375], [0.041, 2.871, -15.041], [-3.611, 5.953, -14.784], [-4.374, 1.438, -14.503], [-0.305, 8.779, -14.497], [-4.996, -0.858, -14.209], [-1.347, 6.616, -14.03], [-4.65, 3.947, -13.766], [-2.019, 1.901, -14.386], [-1.973, 4.277, -14.064], [-6.161, -2.811, -13.354], [-6.483, 2.41, -13.399], [-2.636, -0.137, -13.286], [-7.263, -0.049, -13.119], [-0.08, 8.615, -12.072], [-4.815, 0.045, -11.869], [-2.441, 4.333, -11.807], [-6.657, -2.861, -11.362], [-1.806, -0.004, -11.387], [-6.645, 2.857, -11.421], [-4.17, 4.269, -11.297], [-4.184, 1.569, -11.185], [-6.692, -0.046, -11.25], [-1.567, 2.933, -11.166], [-4.112, -1.408, -11.131], [-1.721, 5.824, -11.176], [-5.017, -2.903, -10.32], [-2.477, 1.451, -10.284], [-7.47, 1.492, -10.277], [-4.946, 2.878, -9.903], [-0.008, 2.913, -9.87], [-2.53, 7.197, -9.866], [-5.742, 4.4, -9.077], [-0.932, 1.448, -9.055], [-5.946, 1.48, -9.033], [-5.779, -1.557, -9.039], [-0.786, 7.128, -9.057], [-3.232, 0.126, -8.988], [-3.257, 2.775, -8.984], [-3.478, 5.757, -8.994], [-0.751, 4.465, -8.979], [-4.988, 0.013, -8.142], [-7.464, 4.328, -8.148], [-2.497, 4.326, -8.118], [-4.968, 5.776, -7.511], [-2.507, 1.448, -7.492], [-0.006, 5.755, -7.49], [-6.698, -3.019, -6.764], [-6.726, 3.021, -6.784], [-4.219, -1.282, -6.769], [-1.503, 0.0, -6.763], [-4.248, 1.317, -6.759], [-6.494, 0.003, -6.757], [-1.712, 3.012, -6.766], [-4.022, 4.316, -6.758], [-1.748, 5.637, -6.764], [0.011, 2.867, -5.893], [-2.495, -1.435, -5.891], [-4.998, 2.881, -5.894], [-4.984, 0.012, -5.282], [-7.476, -4.313, -5.286], [-2.496, 4.313, -5.282], [-3.238, -0.124, -4.516], [-0.768, 1.574, -4.52], [-3.476, 2.864, -4.521], [-5.737, 4.191, -4.513], [-3.253, 5.883, -4.507], [-5.956, -1.446, -4.52], [-0.748, 4.189, -4.519], [-5.754, 1.582, -4.516], [-0.978, 7.191, -4.522], [-2.492, 1.439, -3.657], [-4.984, -2.878, -3.657], [0.0, 5.755, -3.657], [0.0, 2.878, -3.064], [-2.492, -1.439, -3.064], [-4.984, 2.878, -3.064], [-6.72, 0.128, -2.24], [-1.736, 2.75, -2.24], [-6.498, -2.878, -2.24], [-1.736, 0.128, -2.24], [-4.228, -1.567, -2.24], [-1.513, 5.755, -2.24], [-4.228, 4.445, -2.24], [-6.72, 2.75, -2.24], [-4.005, 1.439, -2.24], [-4.984, 0.0, -1.417], [-7.476, -4.316, -1.417], [-2.492, 4.316, -1.417], [-2.492, 1.439, -0.823], [-4.984, 5.755, -0.823], [-7.476, 1.439, -0.823], [-0.757, 1.311, 0.0], [-5.741, -1.311, 0.0], [-0.979, 4.316, 0.0], [-3.249, 5.627, 0.0], [-0.757, 7.322, 0.0], [-3.471, 0.0, 0.0], [-5.741, 1.311, 0.0], [-3.249, 3.006, 0.0], [-5.963, 4.316, 0.0], [0.0, 2.878, 0.823], [-2.492, -1.439, 0.823], [-4.984, 2.878, 0.823], [-4.984, 0.0, 1.417], [-7.476, -4.316, 1.417], [-2.492, 4.316, 1.417], [-4.228, 1.567, 2.24], [-6.72, -0.128, 2.24], [-4.005, -1.439, 2.24], [-6.72, -2.75, 2.24], [-1.736, -0.128, 2.24], [-6.498, 2.878, 2.24], [-1.736, 5.884, 2.24], [-4.228, 4.188, 2.24], [-1.513, 2.878, 2.24], [-2.492, 1.439, 3.064], [-4.984, -2.878, 3.064], [0.0, 5.755, 3.064], [0.0, 2.878, 3.657], [-2.492, -1.439, 3.657], [-4.984, 2.878, 3.657], [-5.735, -1.561, 4.501], [-3.244, 0.125, 4.485], [-5.978, 1.442, 4.502], [-0.749, 7.056, 4.503], [-5.742, 4.448, 4.502], [-0.982, 1.454, 4.487], [-3.254, 2.744, 4.476], [-0.742, 4.453, 4.508], [-3.469, 5.75, 4.502], [-4.981, 0.01, 5.29], [-7.483, -4.31, 5.279], [-2.489, 4.305, 5.281], [-2.498, 1.44, 5.884], [-4.978, -2.875, 5.903], [0.001, 5.76, 5.919], [-4.238, 1.29, 6.702], [-1.74, 3.023, 6.686], [-1.486, 0.004, 6.682], [-4.056, 4.329, 6.777], [-1.757, 5.683, 6.784], [-4.21, -1.361, 6.783], [-6.524, -0.033, 6.791], [-6.678, -2.964, 6.774], [-6.678, 3.001, 6.797], [-4.955, 2.82, 7.67], [-2.453, -1.373, 7.655], [-0.063, 2.882, 7.645], [-2.557, 4.357, 8.068], [-4.975, -0.075, 8.084], [-7.423, -4.272, 8.071], [-3.445, 2.906, 8.877], [-0.734, 1.556, 8.886], [-3.271, -0.133, 8.896], [-5.692, 1.466, 8.983], [-0.853, 4.2, 8.956], [-0.92, 7.282, 8.979], [-3.191, 5.744, 9.27], [-5.859, -1.324, 9.267], [-5.88, 4.212, 9.22], [-2.488, 1.44, 9.41], [0.001, 5.756, 9.581], [-4.983, -2.89, 9.927], [-1.358, -0.731, 10.916], [-1.203, 3.473, 10.852], [-4.958, 1.485, 10.96], [-6.261, 3.596, 11.15], [-6.196, -0.737, 11.179], [-2.495, 5.701, 11.202], [-2.521, 1.43, 11.882], [0.016, 5.701, 11.939], [-3.806, 3.665, 12.114], [-3.798, -0.787, 12.249], [-7.41, -2.904, 11.985], [-5.028, 5.751, 12.642], [-1.319, 7.901, 13.122], [-1.302, 3.631, 13.036], [-4.995, 1.432, 13.179], [-6.177, -0.754, 13.59], [-6.238, 3.651, 13.547], [-2.665, 5.818, 13.59], [-2.61, 1.446, 14.231], [-7.494, -2.847, 14.313], [-3.751, -0.693, 14.668], [-7.512, 1.456, 14.407], [-3.83, 3.698, 14.471], [-1.249, 8.215, 15.562], [-5.056, 5.834, 15.168], [-1.428, 3.394, 15.351], [-4.815, 1.605, 15.677], [-2.387, 5.718, 15.934], [-6.29, 3.668, 15.937], [-2.438, 1.393, 16.715], [-6.221, -0.613, 15.975], [-7.332, -2.682, 16.636], [-3.783, -1.059, 17.07], [-7.21, 1.489, 16.789], [-3.634, 3.616, 16.86], [-1.316, 7.509, 17.836], [-5.119, 5.494, 17.582], [-1.041, 3.717, 17.63], [-4.973, 0.91, 18.011], [-2.682, 5.495, 18.296], [-5.814, 3.13, 18.18], [-2.833, 0.503, 19.006], [-6.257, -1.169, 18.504]]}, "structure_relaxed_in_r2scan": {"lattice_angstrom": [[0.0, 8.633, 0.0], [-7.476, -4.317, 0.0], [2.78, -2.493, 34.794]], "species": ["V", "V", "V", "V", "Ni", "Ni", "Ni", "Ni", "Ga", "Ga", "Ga", "Ga", "Ni", "Ni", "Ni", "Ni", "Ga", "V", "V", "V", "O", "O", "O", "O", "O", "O", "O", "O", "O", "Ga", "Ga", "Ga", "Ga", "Ga", "Ga", "O", "O", "O", "O", "O", "O", "O", "O", "O", "Ga", "Ga", "Ga", "Ga", "Ga", "Ga", "O", "O", "O", "O", "O", "O", "O", "O", "O", "Ga", "Ga", "Ga", "Ga", "Ga", "Ga", "O", "O", "O", "O", "O", "O", "O", "O", "O", "Ga", "Ga", "Ga", "Ga", "Ga", "Ga", "O", "O", "O", "O", "O", "O", "O", "O", "O", "Ga", "Ga", "Ga", "Ga", "Ga", "Ga", "O", "O", "O", "O", "O", "O", "O", "O", "O", "Ga", "Ga", "Ga", "Ga", "Ga", "Ga", "O", "O", "O", "O", "O", "O", "O", "O", "O", "Ga", "Ga", "Ga", "Ga", "Ga", "Ga", "O", "O", "O", "O", "O", "O", "O", "O", "O", "Ga", "Ga", "Ga", "Ga", "Ga", "Ga", "O", "O", "O", "O", "O", "O", "O", "O", "O", "Ga", "Ga", "Ga", "Ga", "Ga", "Ga", "O", "O", "O", "O", "O", "O", "O", "O", "O", "Ga", "Ga", "Ga", "Ni", "Ni", "Ni", "Ga", "Ga", "Ga", "Ga", "Ni", "Ni", "Ni", "Ni", "V", "V", "V", "V", "Ni", "Ni", "Ni", "Ni", "Ga", "Ga", "Ga", "Ga", "Ni", "Ni", "Ni", "Ni", "V", "V", "V", "V", "Ni", "Ni", "Ni", "Ni", "Ga", "Ga", "Ga", "Ga", "Ni", "Ni", "Ni", "Ni"], "cartesian_positions_angstrom": [[-3.334, 3.79, -15.936], [-5.919, -3.171, -15.739], [-2.706, -0.441, -15.588], [-6.762, 1.037, -15.358], [0.02, 2.934, -15.092], [-3.55, 5.932, -14.705], [-4.341, 1.374, -14.464], [-0.287, 8.702, -14.47], [-5.04, -0.943, -14.283], [-1.294, 6.53, -13.979], [-4.746, 4.025, -13.72], [-1.976, 1.856, -14.401], [-1.99, 4.228, -13.976], [-6.343, -2.738, -13.272], [-6.432, 2.347, -13.344], [-2.617, -0.193, -13.268], [-7.208, -0.115, -13.084], [-0.115, 8.572, -12.09], [-4.693, 0.065, -11.983], [-2.427, 4.325, -11.786], [-6.695, -2.882, -11.294], [-1.82, -0.019, -11.296], [-6.604, 2.847, -11.324], [-4.182, 4.294, -11.317], [-4.196, 1.567, -11.108], [-6.671, -0.07, -11.213], [-1.594, 2.914, -11.125], [-4.111, -1.388, -11.068], [-1.706, 5.804, -11.14], [-5.018, -2.882, -10.341], [-2.493, 1.453, -10.251], [-7.445, 1.453, -10.282], [-4.984, 2.892, -9.942], [0.018, 2.884, -9.916], [-2.522, 7.201, -9.885], [-5.737, 4.413, -9.031], [-0.947, 1.459, -8.995], [-5.954, 1.475, -8.975], [-5.783, -1.578, -8.968], [-0.788, 7.096, -9.007], [-3.228, 0.118, -8.928], [-3.282, 2.77, -8.948], [-3.472, 5.758, -8.968], [-0.729, 4.432, -8.953], [-4.993, 0.001, -8.153], [-7.473, 4.321, -8.159], [-2.486, 4.318, -8.142], [-4.969, 5.76, -7.538], [-2.503, 1.438, -7.5], [0.003, 5.749, -7.52], [-6.711, -3.016, -6.748], [-6.725, 3.011, -6.746], [-4.231, -1.304, -6.732], [-1.503, 0.003, -6.726], [-4.238, 1.31, -6.721], [-6.489, -0.002, -6.728], [-1.733, 3.005, -6.728], [-4.007, 4.32, -6.726], [-1.734, 5.629, -6.734], [0.007, 2.871, -5.905], [-2.494, -1.437, -5.902], [-4.989, 2.883, -5.903], [-4.985, 0.003, -5.301], [-7.477, -4.317, -5.306], [-2.492, 4.316, -5.298], [-3.245, -0.127, -4.494], [-0.756, 1.569, -4.494], [-3.472, 2.875, -4.491], [-5.74, 4.189, -4.495], [-3.25, 5.886, -4.491], [-5.964, -1.444, -4.496], [-0.752, 4.19, -4.494], [-5.746, 1.573, -4.492], [-0.98, 7.191, -4.495], [-2.492, 1.439, -3.657], [-4.984, -2.878, -3.657], [0.0, 5.755, -3.657], [0.0, 2.878, -3.064], [-2.492, -1.439, -3.064], [-4.984, 2.878, -3.064], [-6.72, 0.128, -2.24], [-1.736, 2.75, -2.24], [-6.498, -2.878, -2.24], [-1.736, 0.128, -2.24], [-4.228, -1.567, -2.24], [-1.513, 5.755, -2.24], [-4.228, 4.445, -2.24], [-6.72, 2.75, -2.24], [-4.005, 1.439, -2.24], [-4.984, 0.0, -1.417], [-7.476, -4.316, -1.417], [-2.492, 4.316, -1.417], [-2.492, 1.439, -0.823], [-4.984, 5.755, -0.823], [-7.476, 1.439, -0.823], [-0.757, 1.311, 0.0], [-5.741, -1.311, 0.0], [-0.979, 4.316, 0.0], [-3.249, 5.627, 0.0], [-0.757, 7.322, 0.0], [-3.471, 0.0, 0.0], [-5.741, 1.311, 0.0], [-3.249, 3.006, 0.0], [-5.963, 4.316, 0.0], [0.0, 2.878, 0.823], [-2.492, -1.439, 0.823], [-4.984, 2.878, 0.823], [-4.984, 0.0, 1.417], [-7.476, -4.316, 1.417], [-2.492, 4.316, 1.417], [-4.228, 1.567, 2.24], [-6.72, -0.128, 2.24], [-4.005, -1.439, 2.24], [-6.72, -2.75, 2.24], [-1.736, -0.128, 2.24], [-6.498, 2.878, 2.24], [-1.736, 5.884, 2.24], [-4.228, 4.188, 2.24], [-1.513, 2.878, 2.24], [-2.492, 1.439, 3.064], [-4.984, -2.878, 3.064], [0.0, 5.755, 3.064], [0.0, 2.878, 3.657], [-2.492, -1.439, 3.657], [-4.984, 2.878, 3.657], [-5.733, -1.56, 4.469], [-3.252, 0.126, 4.458], [-5.973, 1.433, 4.469], [-0.748, 7.06, 4.472], [-5.749, 4.448, 4.468], [-0.976, 1.436, 4.454], [-3.249, 2.752, 4.454], [-0.756, 4.457, 4.471], [-3.469, 5.745, 4.468], [-4.98, 0.007, 5.29], [-7.482, -4.314, 5.284], [-2.49, 4.307, 5.285], [-2.491, 1.437, 5.898], [-4.981, -2.876, 5.899], [-0.001, 5.755, 5.916], [-4.249, 1.313, 6.664], [-1.718, 3.023, 6.655], [-1.505, -0.026, 6.661], [-4.05, 4.321, 6.736], [-1.75, 5.673, 6.751], [-4.208, -1.35, 6.741], [-6.526, -0.032, 6.747], [-6.692, -2.978, 6.732], [-6.674, 2.993, 6.753], [-4.966, 2.84, 7.693], [-2.473, -1.406, 7.696], [-0.032, 2.875, 7.681], [-2.537, 4.335, 8.04], [-4.974, -0.043, 8.054], [-7.447, -4.296, 8.043], [-3.428, 2.899, 8.833], [-0.754, 1.521, 8.836], [-3.28, -0.099, 8.845], [-5.703, 1.468, 8.971], [-0.854, 4.203, 8.937], [-0.913, 7.26, 8.962], [-3.214, 5.777, 9.147], [-5.898, -1.35, 9.124], [-5.853, 4.199, 9.13], [-2.487, 1.446, 9.449], [0.001, 5.74, 9.603], [-5.001, -2.87, 9.84], [-1.257, -0.775, 10.98], [-1.215, 3.548, 10.907], [-5.016, 1.431, 11.015], [-6.185, 3.625, 11.093], [-6.214, -0.805, 11.169], [-2.573, 5.739, 11.136], [-2.526, 1.42, 11.894], [-0.018, 5.702, 11.978], [-3.802, 3.676, 12.092], [-3.819, -0.802, 12.257], [-7.418, -2.94, 12.006], [-5.039, 5.749, 12.552], [-1.335, 7.925, 13.156], [-1.337, 3.614, 13.059], [-4.983, 1.447, 13.194], [-6.169, -0.742, 13.592], [-6.273, 3.646, 13.481], [-2.671, 5.801, 13.515], [-2.63, 1.514, 14.266], [-7.495, -2.817, 14.329], [-3.735, -0.642, 14.662], [-7.512, 1.441, 14.392], [-3.866, 3.741, 14.433], [-1.276, 8.259, 15.578], [-5.048, 5.91, 15.09], [-1.429, 3.401, 15.394], [-4.827, 1.63, 15.712], [-2.4, 5.75, 15.873], [-6.312, 3.672, 15.873], [-2.462, 1.438, 16.743], [-6.24, -0.613, 15.976], [-7.336, -2.733, 16.68], [-3.748, -1.017, 17.047], [-7.18, 1.547, 16.759], [-3.643, 3.656, 16.791], [-1.315, 7.506, 17.838], [-5.082, 5.532, 17.47], [-1.013, 3.752, 17.655], [-4.994, 0.857, 18.024], [-2.704, 5.487, 18.216], [-5.741, 3.093, 18.136], [-2.824, 0.53, 19.006], [-6.242, -1.233, 18.521]]}}], "notes_on_the_results": {"notes": ["at electron barriers under 0.27 eV the Fermi level is inside r²SCAN's own conduction band, whose electrons may hold the barrier up", "the search could add or remove atoms at the chemical potentials given, as if from a reservoir, and the interface energy includes what that gained; had the two crystals been their only source, with pure elements left over, the same cells would give 1.33 J/m², or less if those elements reacted in turn"]}, "run_times": ["structure search with the learned potential PET-MAD (210 atoms): 1,013 s on 16 vCPUs (AMD EPYC).", "r²SCAN relaxation in our DFT code (210 atoms): 561 s on 16 vCPUs (AMD EPYC).", "r²SCAN single point in our DFT code (210 atoms): 1,289 s on 16 vCPUs (AMD EPYC)."]}